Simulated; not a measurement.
{"formula": "Mn4CoZnN2", "space_group": "P-6m2", "property": "plasma frequency and Fermi velocity", "method": {"name": "r²SCAN", "program": "The DFT code and BoltzTraP2 26.3.1", "known_error": "In our tests on 28 metals, its plasma frequencies missed the measured ones by 13% in the median and were mostly too high, most of all in the magnets Fe and FeSn, at 1.7 and 2.6 times the measured."}, "notes": ["BoltzTraP2 interpolated the bands from 3542 irreducible k-points. The sums over the Fermi surface are at 300 K, without spin–orbit coupling, averaged over magnetic domains. The plasma frequency is Drude's, unscreened. All electrons are taken to have one mean free path λ, which isn't calculated. Correlations that make electrons heavier are left out.", "These are the figures of the magnetic order that is given, and can change much with that order.", "The remaining notes are on the crystal's structure and ground state.", "r²SCAN can give a metal moments that are too large, or that the real one lacks, and can choose the wrong order.", "r²SCAN's large moments on Mn made several metals' volumes over 5% too large in our tests."], "caution": "The crystal's structure or ground state is in some doubt; see the notes after the results.", "structure": {"cell": {"a": 2.842, "c": 12.908}, "sites": [["Mn", "2g", 0, 0, 0.3337], ["Mn", "2h", "1/3", "2/3", 0.151], ["Co", "1a", 0, 0, 0], ["Zn", "1d", "1/3", "2/3", 0.5], ["N", "2i", "2/3", "1/3", 0.2456]], "relaxed_in": "r²SCAN", "starting_structure": "a calculated one from the Open Quantum Materials Database"}, "values": {"plasma_frequency_eV": 1.66, "rms_fermi_velocity_1e5_m_per_s": 2.01, "resistivity_times_mean_free_path_1e-16_ohm_m2": 39.7, "lowest_plasma_frequency_eV": 1.26, "highest_plasma_frequency_eV": 1.82, "resistivity_times_mean_free_path_along_best_axis_1e-16_ohm_m2": 33.8, "resistivity_times_mean_free_path_along_worst_axis_1e-16_ohm_m2": 60.6}, "ground_state": {"method": "r²SCAN", "program": "dft", "energy_above_hull_meV_per_atom": 115, "magnetic_order": "antiferromagnetic"}, "notes_on_the_results": {"notes": ["The plasma frequency is 1.82 eV in the ab plane and 1.26 along c, with a root mean square of 1.66. On their own k-mesh, these sums have 0.29 states per eV and atom at the Fermi level.", "The resistivity times λ is 33.8 × 10⁻¹⁶ Ω m² in the ab plane and 60.6 along c, with a harmonic mean of 39.7.", "The remaining notes are on the crystal's structure and ground state.", "In its magnetic order, a distortion strains the crystal by up to 0.5% and shifts atoms by up to 0.08 Å, which is averaged out in the structure that is given."]}, "run_times": {"this_property": ["r²SCAN single point with band energies, 17 runs (16 atoms, 648 k-points, spin-polarised): from 33 s (bands at 90 k-points) to 1.9 min (bands at 504 k-points) on 16 vCPUs (AMD EPYC), summing to 26 min.", "BoltzTraP2, band interpolation and Boltzmann transport, 4 runs (16 atoms, 14 bands): from 5 s (90 irreducible k-points) to 12 s (1,320 irreducible k-points) on 4 vCPUs (Intel Xeon), summing to 28 s.", "BoltzTraP2, band interpolation and Boltzmann transport (16 atoms, 14 bands, 3,542 irreducible k-points): 45 s on 32 vCPUs (AMD EPYC).", "Together these used 7.4 vCPU-hours."]}}